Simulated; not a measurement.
{"material": "amorphous Ga₃₉Al₃₁Zn₃₀ oxide", "family": "amorphous oxide semiconductors", "design": {"base": "Zn", "second": "Ga", "second_percent": 39, "third": "Al", "third_percent": 31, "fourth": null, "fourth_percent": 0}, "nominal_atomic_percent": {"Al": 13.19, "Ga": 16.6, "O": 57.45, "Zn": 12.77}, "method": "One cell of this glass, which learned potentials quenched from the melt and DFT then relaxed. One cell's values scatter about the glass's. Springs kept the hot anions from pairing. So fast a quench leaves more disorder than a real glass has, and the composition may really crystallise or unmix. VASP then calculated the cells in r²SCAN+rVV10 at one k-point, without spin. A cell counts as relaxed if no force is over 0.15 eV/Å. A learned potential proposes how the ions follow a strain or a field, and directions in which it slides are pinned. That can leave one cell's modulus a fifth too high. The moduli are Voigt's averages, an upper bound. Neighbours are counted within 1.32 times the cation's usual distance to its three nearest anions, and their means are over the cations. The mean bond length averages each kind of bond's median. The formation energy is from the elements' crystals and molecules, whose runs had their own cutoff and k-meshes, with no correction. The electrons' responses are plain r²SCAN's. The spectrum is of independent electrons on a finer mesh, with the empty bands raised by HSE06's shift. Tauc's line is fitted where α is 30,000 to 200,000 per cm, and no gap is given where it ends well below the cells' lowest transitions. The index is at 633 nm, from ε∞ in a finite field, with that spectrum's dispersion.", "check_against_measurements": {"summary": "Against measurements on dense films and bulk glasses of oxides and oxynitrides, this method's mean error, and its root-mean-square error in a change, were: density 1% low and 5% (45 cases); Young's modulus 18% low and 21% (29 cases); index 1% high and 3% (34 cases); dielectric constant κ 3% low and 37% (76 cases); Tauc gap 13% low and 23% (31 cases, and 1 with no value). Over amorphous materials of all sorts, they were 1% high and 2% for 50 bond lengths, and 1% high and 13% for 53 coordination numbers. No formation energy or thermal conductivity was compared.", "properties": {"density": {"bar": "met", "least_change_taken_as_resolved": "12%"}, "Young's modulus": {"bar": "missed, with an error in a change of 21% (23% among films), against a bar of 11% and 64% for predicting no change", "least_change_taken_as_resolved": "26%"}, "refractive index": {"bar": "missed, with an error in a change of 4.1% among films, against a bar of 3.5% and 19% for predicting no change", "least_change_taken_as_resolved": "7%"}, "dielectric constant κ": {"bar": "missed, with an error in a change of 37% (45% among films), against a bar of 15% and 90% for predicting no change", "least_change_taken_as_resolved": "57%"}, "mean bond length": {"bar": "missed, with an error in a change of 2.7% among films, against a bar of 2% and 22% for predicting no change", "least_change_taken_as_resolved": "4%"}, "mean coordination number": {"bar": "missed, with an error in a change of 13% (15% among films), against a bar of 10% and 69% for predicting no change", "least_change_taken_as_resolved": "17%"}}}, "atoms_in_the_cell": {"Al": 13, "Ga": 17, "O": 58, "Zn": 13}, "density_g_per_cm3": 4.667, "youngs_modulus_gpa": 102.733, "mean_coordination": 4.442, "mean_bond_length_angstrom": 1.896, "formation_energy_ev_per_atom": -2.262, "static_dielectric_constant": 13.225, "refractive_index": 1.84, "bulk_modulus_gpa": 94.663, "shear_modulus_gpa": 38.94, "electronic_dielectric_constant": 3.297, "hse06_gap_between_levels_at_gamma_ev": 3.699, "failures": [], "structure_from_the_learned_potential": {"cubic_cell_side_angstrom": 10.586, "positions_angstrom": {"Al": [[10.374, 6.35, 1.398], [6.805, 2.11, 5.43], [4.871, 5.032, 1.713], [3.304, 8.929, 3.726], [8.743, 2.615, 1.347], [1.901, 4.038, 5.711], [7.212, 4.434, 3.592], [8.304, 6.991, 4.256], [3.466, 2.886, 3.621], [7.137, 3.487, 7.8], [3.833, 0.364, 1.908], [1.932, 9.871, 9.238], [3.107, 1.92, 10.09]], "Ga": [[2.704, 6.098, 3.331], [6.611, 8.552, 9.92], [5.001, 5.775, 8.699], [5.291, 7.629, 5.769], [10.505, 7.611, 6.739], [2.64, 6.187, 7.093], [8.352, 10.134, 4.276], [7.64, 0.642, 9.799], [9.966, 10.484, 7.444], [7.684, 6.598, 7.538], [6.368, 2.023, 2.706], [9.678, 8.241, 9.771], [4.16, 3.066, 7.032], [1.929, 10.504, 6.349], [6.415, 3.462, 10.538], [1.225, 3.753, 1.506], [9.392, 4.808, 9.637]], "O": [[2.16, 10.525, 2.299], [2.57, 4.244, 7.354], [9.016, 7.832, 7.849], [5.596, 3.281, 1.561], [8.334, 5.237, 4.602], [2.938, 10.012, 7.798], [2.464, 3.436, 0.133], [0.319, 5.02, 0.279], [4.505, 1.489, 3.2], [3.19, 6.001, 9.13], [2.99, 10.203, 4.911], [9.161, 0.991, 8.784], [6.996, 0.837, 4.152], [6.279, 10.143, 8.873], [5.406, 1.603, 6.411], [0.627, 1.157, 6.851], [0.279, 9.36, 8.771], [4.369, 6.678, 7.004], [0.922, 5.394, 2.642], [8.017, 2.681, 6.523], [0.593, 9.217, 6.107], [1.901, 7.96, 3.261], [10.447, 2.305, 1.195], [8.248, 3.926, 0.269], [2.763, 8.944, 10.437], [1.834, 2.672, 2.939], [5.539, 4.266, 7.576], [4.373, 7.526, 4.181], [8.257, 9.358, 10.216], [6.116, 7.779, 0.856], [4.568, 9.564, 2.666], [0.24, 7.905, 0.685], [5.439, 9.432, 6.141], [2.239, 5.704, 5.157], [6.375, 5.635, 2.575], [1.673, 0.893, 9.902], [7.549, 8.55, 3.746], [8.57, 10.24, 6.186], [6.323, 7.187, 8.668], [8.921, 6.535, 10.302], [3.802, 4.499, 3.102], [5.483, 5.064, 10.423], [3.182, 2.854, 5.367], [0.241, 3.761, 5.434], [3.645, 6.384, 1.651], [10.508, 3.58, 8.703], [9.944, 7.226, 4.988], [7.085, 7.083, 5.862], [8.096, 3.064, 2.872], [4.262, 1.027, 0.414], [6.791, 2.369, 9.13], [9.024, 6.605, 2.506], [8.125, 4.921, 8.152], [0.967, 6.528, 7.679], [6.104, 3.312, 4.371], [3.83, 2.045, 8.503], [7.561, 1.326, 0.987], [10.014, 10.364, 3.522]], "Zn": [[7.056, 9.625, 7.078], [7.545, 6.455, 1.162], [5.86, 8.135, 2.723], [10.003, 2.857, 6.887], [0.072, 1.877, 9.709], [10.278, 5.183, 4.274], [0.669, 1.102, 2.763], [4.674, 0.333, 8.027], [1.744, 4.542, 9.226], [4.836, 0.306, 4.947], [1.548, 9.0, 1.405], [0.34, 8.756, 4.139], [3.204, 7.163, 0.032]]}}, "structure_relaxed_by_dft": {"cubic_cell_side_angstrom": 10.564, "positions_angstrom": {"Al": [[10.376, 6.338, 1.42], [6.798, 2.1, 5.412], [4.857, 5.035, 1.718], [3.285, 8.914, 3.71], [8.727, 2.624, 1.354], [1.886, 4.011, 5.703], [7.185, 4.428, 3.606], [8.279, 6.973, 4.237], [3.474, 2.877, 3.618], [7.123, 3.478, 7.777], [3.833, 0.358, 1.901], [1.943, 9.849, 9.217], [3.125, 1.91, 10.068]], "Ga": [[2.712, 6.099, 3.355], [6.594, 8.537, 9.899], [4.976, 5.77, 8.67], [5.259, 7.611, 5.756], [10.458, 7.618, 6.726], [2.594, 6.169, 7.101], [8.329, 10.104, 4.254], [7.622, 0.644, 9.778], [9.955, 10.47, 7.412], [7.663, 6.575, 7.507], [6.358, 2.009, 2.671], [9.659, 8.242, 9.765], [4.157, 3.048, 7.008], [1.946, 10.5, 6.333], [6.389, 3.464, 10.513], [1.238, 3.752, 1.512], [9.38, 4.808, 9.615]], "O": [[2.163, 10.51, 2.306], [2.553, 4.224, 7.345], [8.944, 7.88, 7.815], [5.577, 3.298, 1.564], [8.316, 5.226, 4.612], [2.946, 9.969, 7.78], [2.49, 3.429, 0.144], [0.319, 5.015, 0.29], [4.499, 1.485, 3.178], [3.158, 5.99, 9.116], [3.012, 10.182, 4.901], [9.151, 0.987, 8.762], [6.971, 0.83, 4.132], [6.279, 10.117, 8.84], [5.405, 1.591, 6.39], [0.646, 1.178, 6.845], [0.29, 9.338, 8.755], [4.332, 6.667, 6.99], [0.924, 5.391, 2.653], [8.005, 2.668, 6.507], [0.601, 9.211, 6.089], [1.882, 7.951, 3.25], [10.428, 2.303, 1.194], [8.227, 3.933, 0.274], [2.78, 8.942, 10.426], [1.838, 2.671, 2.947], [5.532, 4.263, 7.554], [4.325, 7.491, 4.17], [8.237, 9.356, 10.241], [6.084, 7.736, 0.84], [4.566, 9.54, 2.668], [0.246, 7.888, 0.693], [5.452, 9.411, 6.138], [2.205, 5.689, 5.17], [6.356, 5.642, 2.591], [1.686, 0.887, 9.889], [7.521, 8.522, 3.718], [8.556, 10.236, 6.153], [6.303, 7.179, 8.634], [8.894, 6.538, 10.251], [3.799, 4.496, 3.112], [5.458, 5.07, 10.402], [3.17, 2.833, 5.355], [0.229, 3.724, 5.408], [3.637, 6.382, 1.66], [10.492, 3.572, 8.691], [9.909, 7.229, 4.97], [7.059, 7.069, 5.831], [8.085, 3.074, 2.879], [4.287, 1.021, 0.412], [6.788, 2.365, 9.109], [9.003, 6.574, 2.497], [8.12, 4.904, 8.123], [0.904, 6.5, 7.679], [6.076, 3.305, 4.372], [3.829, 2.026, 8.48], [7.528, 1.341, 1.002], [9.989, 10.35, 3.49]], "Zn": [[7.093, 9.516, 7.079], [7.53, 6.424, 1.142], [5.834, 8.08, 2.706], [9.975, 2.849, 6.882], [0.081, 1.866, 9.696], [10.257, 5.162, 4.271], [0.666, 1.112, 2.771], [4.688, 0.311, 7.963], [1.736, 4.517, 9.216], [4.875, 0.278, 4.901], [1.545, 8.996, 1.4], [0.333, 8.748, 4.124], [3.223, 7.16, 0.036]]}}, "run_times": ["melt and quench on the learned potential PET-MAD-S 1.6 (with VASP's single points, to correct its pressure), 6 runs (99 to 101 atoms): 2,404 to 3,872 s each on 16 vCPUs (AMD EPYC, Intel Xeon).", "r²SCAN+rVV10 relaxation in VASP, 6 runs (99 to 101 atoms): 708 to 3,380 s each on 16 vCPUs (AMD EPYC).", "r²SCAN response to a field in VASP, 4 runs (101 atoms): 1,036 to 2,082 s each on 16 vCPUs (AMD EPYC, Intel Xeon).", "r²SCAN+rVV10 force constants in VASP, 4 runs (101 atoms): 1,312 to 2,398 s each on 16 vCPUs (AMD EPYC, Intel Xeon).", "r²SCAN+rVV10 elastic constants in VASP, 6 runs (99 to 101 atoms): 1,374 to 2,716 s each on 16 vCPUs (AMD EPYC, Intel Xeon).", "HSE06 levels in VASP, 4 runs (101 atoms): 216 to 400 s each on 16 vCPUs (AMD EPYC, Intel Xeon).", "r²SCAN optical spectrum in VASP, 4 runs (101 atoms): 1,554 to 2,169 s each on 16 vCPUs (AMD EPYC, Intel Xeon)."]}